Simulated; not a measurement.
{"formula": "SmRhGe", "space_group": "Pnma", "property": "relaxed structure and formation energy", "method": {"name": "r²SCAN", "program": "our DFT code", "known_error": "On compounds of trivalent lanthanides with 4f in the core in our tests, it missed measured volumes by 1.5% and five formation enthalpies by 0.1 eV per atom on average. Its competing phases and elements may have used one too. Put on one zero, their energies agreed within 0.13 meV per atom in nine of ten, but about one magnetic run in fifty ended in another state."}, "notes": ["The hull is built from a list of measured and predicted phases of these elements, in the same method. Most of those were relaxed by a learned potential and then loosely by DFT, which in a few left the potential's cell as it was.", "The states at the Fermi level are averaged over about 0.1 eV.", "The formation energy is relative to rhombohedral Sm, fcc Rh and diamond Ge.", "Sm is calculated as trivalent, with its 4f electrons held in the core, so their moment and levels are left out. Its PAW file is pslibrary's, regenerated with an added f projector that was set by agreement with VASP.", "Holding 4f in the core leaves false steps in formation energy from one lanthanide to the next. The energy above the hull mostly cancels these steps. A frozen 4f shell overstates the lanthanides' contraction. In our r²SCAN tests against measured cells, insulators' volumes were typically 2% too large with Pr or Nd and 1 to 2% too small with Dy to Tm, against 0.5% too large with Y, La or Lu."], "values": {"formation_energy_eV_per_atom": -1.007, "energy_above_hull_meV_per_atom": 0, "band_gap_eV": 0.0, "states_at_fermi_level_per_eV_per_atom": 0.5, "unenhanced_sommerfeld_coefficient_mJ_per_K2_per_mol_of_atoms": 1.18, "density_g_per_cm3": 9.29, "volume_Å3_per_atom": 19.42, "magnetic_order_without_4f_moments": "none", "dimensions_of_bonding": 3, "is_polar": false, "nearest_neighbours_Å": {"Rh–Ge": 2.54, "Sm–Rh": 3.0}, "neighbours": {"Sm": "6 Rh at 3.00 to 3.45 Å, 6 Ge (2 at 3.06, 3 at 3.08 and 1 at 3.37 Å) and 4 Sm (2 at 3.63 and 2 at 3.65 Å)", "Rh": "4 Ge (1 at 2.54, 2 at 2.57 and 1 at 2.65 Å), 6 Sm at 3.00 to 3.45 Å and 2 Rh at 3.26 Å", "Ge": "4 Rh (1 at 2.54, 2 at 2.57 and 1 at 2.65 Å) and 6 Sm (2 at 3.06, 3 at 3.08 and 1 at 3.37 Å)"}, "shortest_distances_of_other_pairs_Å": {"Ge–Ge": 3.94}, "lowest_mixture_of_other_formulas": [{"formula": "Sm3Rh4Ge4", "space_group": "Immm", "share_of_atoms": 0.367, "formation_energy_eV_per_atom": -0.99, "structure_is_by_analogy": true}, {"formula": "Sm4Rh4Ge3", "space_group": "C2/c", "share_of_atoms": 0.367, "formation_energy_eV_per_atom": -0.994, "structure_is_by_analogy": true}, {"formula": "Sm3Rh2Ge3", "space_group": "Cmcm", "share_of_atoms": 0.267, "formation_energy_eV_per_atom": -0.99, "structure_is_from": "Alexandria"}], "energy_above_that_mixture_meV_per_atom": -15}, "structure": {"cell": {"a": 7.098, "b": 4.382, "c": 7.491}, "sites": [["Sm", "4c", 0.0058, 0.25, 0.1929], ["Rh", "4c", 0.3472, 0.25, 0.9293], ["Ge", "4c", 0.2041, 0.25, 0.6023]], "relaxed_in": "r²SCAN", "before_relaxation": {"source": "a calculated one from the Materials Project", "space_group": "Pnma", "cell": {"a": 7.114, "b": 4.448, "c": 7.393}, "sites": [["Sm", "4c", 0.017, 0.25, 0.1976], ["Rh", "4c", 0.3121, 0.25, 0.9144], ["Ge", "4c", 0.188, 0.25, 0.5887]]}}, "notes_on_the_results": {"notes": ["DFT reaches this structure both by itself and after a learned potential has taken the relaxation's first steps. No distortion of lower symmetry was looked for, except any that an order of spins or orbitals brings, so the crystal may be unstable against one.", "Learned potentials relaxed some other structures of this formula and put them higher, and DFT didn't calculate them. The nearest is in space group P-62m, and is estimated to lie about 70 meV per atom higher.", "The relaxed crystal is itself among the listed phases, one from the Materials Project, and the Materials Project or the COD lists a sample in its space group.", "No lower state came from starting with parallel or opposed spins."]}, "run_times": {"relaxation_and_ground_state": ["The learned potential PET-OMat, first guess at the structure, which DFT may not use (12 atoms): 7 s on 4 vCPUs (AMD EPYC).", "Our DFT code, r²SCAN single point, 8 runs (12 atoms): from 16 s (144 k-points, light settings) to 49 s (144 k-points, spin-polarised, light settings) on 4 vCPUs (AMD EPYC), summing to 4.0 min.", "Our DFT code, r²SCAN single point, 4 runs: from 12 s (12 atoms, 400 k-points) to 29 s (24 atoms, 72 k-points, spin-polarised, light settings) on 16 vCPUs (AMD EPYC), summing to 78 s.", "Our DFT code, r²SCAN relaxation (12 atoms, 160 k-points, 6 steps): 18 s on 16 vCPUs (AMD EPYC).", "Our DFT code, r²SCAN relaxation (12 atoms, 60 k-points, 8 steps): 31 s on 4 vCPUs (AMD EPYC).", "Our DFT code, r²SCAN single point with band energies (12 atoms, 192 k-points, bands at 198 k-points): 15 s on 16 vCPUs (AMD EPYC).", "Together these used 48 vCPU-minutes."]}}